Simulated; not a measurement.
{"formula": "LaPdSn", "space_group": "P-62m", "property": "surface energy and work function", "of": {"face": "(1 0 -1 0)", "termination": "half a plane of LaPdSn, with Sn at 1.64 Å beneath it as cut"}, "method": {"name": "r²SCAN on a slab", "program": "dft", "known_error": "In our r²SCAN tests, work functions were 0.2 eV too low on average and up to 0.7 (37 faces of 16 crystals), and five elements' mean surface energies within 21% of measurement; compounds' are untested."}, "notes": ["The surface stress is rough: in our test on one face of a metal, it went from 0.8 to 1.9 N/m with the mesh and the thickness.", "The cut leaves half of one plane on each side, and a face that ends in a whole plane can have very different values.", "The cut breaks 12.3 La–Pd (3.13 to 3.20 Å), 12.3 La–Sn (3.49 Å), 9.2 Pd–Sn (2.83 to 2.96 Å), 6.2 La–La (4.01 Å) and 6.2 Sn–Sn (3.29 Å) bonds per nm², for the two new faces together.", "The slab is bare and stoichiometric. A learned potential (PET-OMat) chose its cut and starting positions, from which r²SCAN relaxed it. A reconstruction may have been missed, and no other thickness was tried.", "The values leave out spin–orbit coupling."], "structure": {"cell": {"a": 7.7, "c": 4.213}, "sites": [["La", "3f", 0.4152, 0, 0], ["Pd", "1a", 0, 0, 0], ["Pd", "2d", "1/3", "2/3", 0.5], ["Sn", "3g", 0.7536, 0, 0.5]], "relaxed_in": "r²SCAN", "starting_structure": "a calculated one from the Materials Project", "slab": {"atoms": 36, "thickness_A": 13.3, "surface_cell": {"a": 4.21, "b": 15.4, "gamma": 90.0}}}, "values": {"surface_energy_J_per_m2": 1.09, "work_function_eV": 3.66, "tensile_surface_stress_averaged_over_directions_N_per_m": 1.0, "outer_atoms_move_out_from_slab_middle_A": {"Pd": -0.42, "La": -0.16, "Sn": 0.06}}, "ground_state": {"method": "r²SCAN", "program": "dft", "energy_above_hull_meV_per_atom": 0, "magnetic_order": "none"}, "notes_on_the_results": {"notes": ["Another cut of this face gives 1.12 J/m²."]}, "run_times": {"this_property": ["The learned potential PET-OMat, first guess at the structure, which DFT may not use (9 atoms): 8 s on 4 vCPUs (Intel Xeon).", "The learned potential PET-OMat, screening and relaxations of candidate slabs, 3 runs (at most 112 atoms): from 22 s (1 face) to 2.7 min (10 faces) on 16 vCPUs, summing to 3.6 min.", "r²SCAN relaxation in a fixed cell, 4 runs (cell with vacuum, 5 steps): from 44 s (18 atoms, 45 k-points) to 2.3 min (36 atoms, 27 k-points) on 16 vCPUs (AMD EPYC), summing to 5.5 min.", "r²SCAN single point, 5 runs: from 55 s (18 atoms, 104 k-points, cell with vacuum) to 2.1 min (36 atoms, 52 k-points, cell with vacuum) on 16 vCPUs, summing to 7.7 min.", "r²SCAN single point, 3 runs (9 atoms): from 46 s (1,024 k-points) to 2.5 min (1,127 k-points) on 4 vCPUs (AMD EPYC), summing to 5.6 min.", "Together these used 4.8 vCPU-hours.", "These runs were for 4 cuts of its faces together."]}}